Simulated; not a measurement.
{"formula": "La2Au3Al4Si2", "space_group": "Cmmm", "property": "electric field gradients and quadrupole couplings", "method": {"name": "r²SCAN", "program": "dft", "known_error": "These runs use's own PAW data, which differ from the ground state's."}, "notes": ["The gradients are for atoms at rest. Vzz is the tensor's principal value of largest size. A coupling is the size of eQVzz/h, for the isotope's tabulated quadrupole moment Q (Stone, IAEA, INDC(NDS)-0833, 2021). A site's number counts its element's sites in the structure's order.", "Spin–orbit coupling is left out, which can move the gradients at and beside Au. In our tests it moved some heavy elements' by next to nothing, and Bi's in Bi₂Se₃ by over half."], "caution": "Some of these results are doubtful; see the notes after them.", "values": {"sites": {"La": {"Vzz_1e21_V_per_m2": 5.39, "asymmetry": 0.0, "isotope": "139La", "quadrupole_coupling_size_MHz": 26.8, "highest_NQR_line_MHz": 5.75}, "Au1": {"Vzz_1e21_V_per_m2": 11.7, "asymmetry": 0.04, "Vzz_axis": "along b", "isotope": "197Au", "quadrupole_coupling_size_MHz": 155, "highest_NQR_line_MHz": 77.6}, "Au2": {"Vzz_1e21_V_per_m2": -7.46, "asymmetry": 0.35, "Vzz_axis": "along b (towards a neighbouring Si)", "isotope": "197Au", "quadrupole_coupling_size_MHz": 98.7, "highest_NQR_line_MHz": 50.4}, "Al1": {"Vzz_1e21_V_per_m2": 0.97, "asymmetry": 0.74, "isotope": "27Al", "quadrupole_coupling_size_MHz": 3.46, "highest_NQR_line_MHz": 0.955}, "Al2": {"Vzz_1e21_V_per_m2": -0.8, "asymmetry": 0.86, "isotope": "27Al", "quadrupole_coupling_size_MHz": 2.83, "highest_NQR_line_MHz": 0.766}, "Si": {"Vzz_1e21_V_per_m2": 3.43, "asymmetry": 0.12}}}, "structure": {"cell": {"a": 4.298, "b": 23.945, "c": 4.337}, "sites": [["La", "4i", 0, 0.1756, 0], ["Au", "2a", 0, 0, 0], ["Au", "4j", 0, 0.3784, 0.5], ["Al", "4i", 0, 0.4389, 0], ["Al", "4j", 0, 0.061, 0.5], ["Si", "4j", 0, 0.2748, 0.5]], "relaxed_in": "r²SCAN", "starting_structure": "a guess, made by putting other elements into another crystal's structure, and relaxing or resizing it with learned potentials"}, "ground_state": {"method": "r²SCAN", "program": "dft", "energy_above_hull_meV_per_atom": 0, "magnetic_order": "none"}, "notes_on_the_results": {"notes": ["At Au2, a coarser mesh of k-points changes the gradient by 10%.", "By Löwdin's projections in the DFT code, Au1's d orbitals hold 9.50 electrons, and dxy + dx²−y² − (dxz + dyz)/2 − dz² is −0.02, with z along the axis of Vzz; Au2's d orbitals hold 9.52 electrons, and dxy + dx²−y² − (dxz + dyz)/2 − dz² is +0.02, with z along the axis of Vzz. These counts move charge from anions to cations, so they compare only between sites with like neighbours, and to about 0.03 electron. A positive imbalance makes Vzz more positive, but uneven p orbitals, which aren't counted, often outweigh it.", "The gradient at Au1 and Au2 is less sure than the known error says. Those of linear gold(I) were 11 to 38% too small, and those of square-planar gold(III) up to 1.9 mm/s off, most of all where the measured one is near zero.", "At La, Al1, Al2 and Si, a coarser mesh of k-points may change the gradient by up to a quarter, or by 0.04 × 10²¹ V/m² where it is small.", "Where the asymmetry is near 1, Vzz's sign and axis say little."]}, "run_times": {"this_property": ["r²SCAN single point with electric field gradients (11 atoms, 810 k-points): 50 s on 4 vCPUs (Intel Xeon).", "r²SCAN single point with electric field gradients on a coarser k-mesh as a check (11 atoms, 480 k-points): 42 s on 4 vCPUs (Intel Xeon).", "r²SCAN single point (11 atoms, 480 k-points): 15 s on 16 vCPUs (AMD EPYC).", "Together these used 10 vCPU-minutes."]}}